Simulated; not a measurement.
{"formula": "NaLi3(NH2)4", "space_group": "I-4", "property": "surface energy and band edges", "of": {"face": "(1 1 0)", "terminations": ["H, with H at 0.17 Å and LiN2 at 0.52 Å beneath it as cut", "H, with H at 0.30 Å and N at 0.78 Å beneath it as cut"]}, "method": {"name": "r²SCAN on a slab", "program": "dft"}, "notes": ["The cut breaks 7.4 Li–N (2.04 to 2.17 Å) and 2.5 Na–N (2.48 Å) bonds per nm², for the two new faces together.", "The slab's two sides differ, so its energy and stress are their means, and any pair of numbers is in the order of the terminations.", "The slab is bare and stoichiometric. A learned potential (PET-OMat) chose its cut.", "The remaining notes are on the crystal's structure and ground state.", "The gap in r²SCAN is typically 20 to 30% too narrow, by our tests."], "caution": "Some of these results are doubtful; see the notes after them.", "structure": {"cell": {"a": 4.993, "c": 11.474}, "sites": [["Na", "2a", 0, 0, 0], ["Li", "2c", 0, 0.5, 0.25], ["Li", "4e", 0, 0, 0.2386], ["N", "8g", 0.2322, 0.2584, 0.3519], ["H", "8g", 0.0771, 0.6767, 0.6383], ["H", "8g", 0.0958, 0.2566, 0.4184]], "relaxed_in": "r²SCAN", "starting_structure": "a calculated one from the Materials Project", "slab": {"atoms": 80, "thickness_A": 17.7, "surface_cell": {"a": 6.74, "b": 6.74, "gamma": 116.8}}}, "values": {"mean_surface_energy_J_per_m2": null, "ionisation_energy_eV": null, "electron_affinity_eV": null}, "ground_state": {"method": "r²SCAN", "program": "dft", "energy_above_hull_meV_per_atom": 0, "magnetic_order": "none"}, "notes_on_the_results": {"notes": ["As cut, the slab has an electric field inside, from a polar cut or from charge that passes between its sides, and it wasn't relaxed. Another termination of this face needn't have one. Such a field tilts a slab's levels, and makes its energy depend on its thickness. So its figures are unreliable, and none is given as a value."], "on_the_method": {"known_error": "None applies, since it gives no value."}}, "run_times": {"this_property": ["The learned potential PET-OMat, first guess at the structure, which DFT may not use (16 atoms): 15 s on 4 vCPUs (AMD EPYC).", "The learned potential PET-OMat, screening and relaxations of candidate slabs, 4 runs (at most 128 atoms): from 4.1 min (1 face) to 20 min (13 faces) on 16 vCPUs, summing to 38 min.", "r²SCAN relaxation in a fixed cell, 4 runs (9 k-points, cell with vacuum): from 33 s (64 atoms, 6 steps) to 77 s (96 atoms, 8 steps) on 16 vCPUs (Intel Xeon), summing to 3.8 min.", "r²SCAN single point, 21 runs: from 5 s (64 atoms, 4 k-points, cell with vacuum) to 9.3 min (160 atoms, 54 k-points, cell with vacuum) on 16 vCPUs, summing to 29 min.", "r²SCAN single point, 4 runs: from 9 s (16 atoms, 63 k-points) to 17 s (32 atoms, 45 k-points) on 4 vCPUs (Intel Xeon), summing to 53 s.", "r²SCAN single point with band energies, 2 runs (96 atoms, 9 k-points, bands at 20 k-points, cell with vacuum): 46 to 87 s each on 16 vCPUs (Intel Xeon).", "r²SCAN single point with band energies, 2 runs (16 atoms, bands at 1 k-point): 5 s (32 k-points) and 8 s (75 k-points) on 4 vCPUs (Intel Xeon).", "HSE06 single point, 3 runs: from 7 s (16 atoms, 32 k-points) to 57 s (64 atoms, 4 k-points, cell with vacuum) on 16 vCPUs (Intel Xeon), summing to 1.9 min.", "Together these used 20 vCPU-hours.", "These runs were for 6 cuts of its faces together."]}}